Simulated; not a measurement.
{"formula": "SiSe2", "space_group": "Ibam", "property": "lattice thermal conductivity", "of": {"temperature_K": 300}, "method": {"name": "the phonons' Boltzmann equation with three-phonon, four-phonon and isotope scattering, and wave-like tunnelling between branches, on forces from r²SCAN+rVV10", "program": "The DFT code, phono3py 4.13 and FourPhonon 1.3, with our own scripts for the force constants", "known_error": "In our test of r²SCAN+rVV10 near 300 K on 14 crystals of layers or chains, and none of molecules, it was typically a factor of 1.4 from the measured value, and mostly too high."}, "notes": ["The conductivity is a mean over directions, for the perfect lattice as it is at 0 K, whether or not that survives to this temperature.", "The force constants were fitted to the forces in 156 randomly displaced supercells, with Born charges found by perturbation theory with r²SCAN.", "Across weak bonds the value is the least sure: in three layered crystals, other random supercells moved it by 11 to 24%, and the ratio of the best direction to the worst by up to 37%.", "The strongest bonds set the cubic forces' share, which says little of a loosely held atom.", "The carriers' medians are weighted by the heat that each mode carries, and that of the free path needn't be the product of the other two. These medians follow whichever modes still carry the heat, so more scattering can raise them.", "The carriers' speed along a direction is only its part that way, and the figures that name no direction are of the mean.", "Branches are counted from the lowest at each wavevector.", "The phonons' mesh has 2,002 wavevectors, and a listed mode's share of the heat is that of all its equivalent wavevectors together. The modes nearest Γ also stand for the longer waves that the mesh misses, so their shares, and those of the lowest frequencies, depend on the mesh. The four-phonon rates are sampled at random, so the lifetime and share of a mode that is scattered mostly that way can be far off.", "Tunnelling between branches is in the conductivity, and is left out of the shares of the heat and of the medians. Tunnelling isn't calculated again for any figure in grains, with one isotope or without four-phonon scattering.", "The grains' walls are taken to scatter every phonon.", "Wavevectors q are in the reciprocal axes of the conventional cell.", "The remaining notes are on the crystal's structure and ground state.", "A real form can lie above another if it is made at high pressure or temperature. DFT can also misrank two forms, as r²SCAN puts rutile above anatase, and hcp Co above bcc.", "The gap in r²SCAN+rVV10 is typically 20 to 30% too narrow, by our tests."], "caution": "The crystal's structure or ground state is in some doubt; see the notes after the results.", "values": {"conductivity_W_per_m_K": 5.5, "conductivity_by_axis_W_per_m_K": {"a": 0.71, "b": 0.81, "c": 15}, "isotopically_pure_conductivity_W_per_m_K": 5.8, "conductivity_in_100_nm_grains_W_per_m_K": 4.3, "lattice_thermal_diffusivity_mm2_per_s": 4.2, "isochoric_heat_capacity_MJ_per_m3_K": 1.31, "heat_carriers": {"median_free_path_nm": 20, "median_speed_km_per_s": 3.5, "median_lifetime_ps": 6.1, "percent_of_heat_capacity_that_carries_half_the_heat": 5.5}, "heat_carriers_along_the_best_direction": {"median_speed_km_per_s": 3.8, "median_lifetime_ps": 6.0, "percent_of_heat_capacity_that_carries_half_the_heat": 4.3}, "heat_carriers_along_the_worst_direction": {"median_speed_km_per_s": 1.1, "median_lifetime_ps": 7.9, "percent_of_heat_capacity_that_carries_half_the_heat": 0.88}, "frequency_below_which_heat_is_carried_cm-1": {"50%": 89, "90%": 197}, "percent_of_heat_by_frequency_cm-1": {"0 to 50": 35, "50 to 100": 17, "100 to 150": 21, "150 to 200": 18, "200 to 250": 1, "250 to 300": 0, "300 to 350": 0, "350 to 400": 1, "400 to 450": 4, "over 450": 3}, "percent_of_heat_by_branch": {"1": 7, "2": 10, "3": 18, "4": 8, "5": 1, "6": 6, "7 to 18": 50}, "modes_that_carry_the_most_heat": [{"branch": 3, "at": "q = (1/11, 0, 1/13)", "equivalent_wavevectors": 4, "frequency_cm-1": 23, "speed_km_per_s": 5.2, "lifetime_ps": 56, "percent_of_heat": 2.3}, {"branch": 3, "at": "q = (1/11, 1/7, 1/13)", "equivalent_wavevectors": 8, "frequency_cm-1": 24, "speed_km_per_s": 4.8, "lifetime_ps": 32, "percent_of_heat": 2.1}, {"branch": 3, "at": "q = (0, 0, 1/13)", "equivalent_wavevectors": 2, "frequency_cm-1": 23, "speed_km_per_s": 5.2, "lifetime_ps": 83, "percent_of_heat": 1.8}, {"branch": 3, "at": "q = (0, 1/7, 1/13)", "equivalent_wavevectors": 4, "frequency_cm-1": 24, "speed_km_per_s": 5.0, "lifetime_ps": 38, "percent_of_heat": 1.5}, {"branch": 3, "at": "q = (2/11, 0, 1/13)", "equivalent_wavevectors": 4, "frequency_cm-1": 24, "speed_km_per_s": 5.0, "lifetime_ps": 32, "percent_of_heat": 1.0}, {"branch": 2, "at": "q = (2/11, 1/7, 1/13)", "equivalent_wavevectors": 8, "frequency_cm-1": 24, "speed_km_per_s": 4.1, "lifetime_ps": 18, "percent_of_heat": 0.7}, {"branch": 2, "at": "q = (3/11, 1/7, 1/13)", "equivalent_wavevectors": 8, "frequency_cm-1": 25, "speed_km_per_s": 4.5, "lifetime_ps": 14, "percent_of_heat": 0.6}, {"branch": 3, "at": "q = (1/11, 2/7, 2/13)", "equivalent_wavevectors": 8, "frequency_cm-1": 47, "speed_km_per_s": 4.7, "lifetime_ps": 11, "percent_of_heat": 0.5}], "heat_capacity_weighted_anharmonic_linewidth_percent_of_frequency": 1.7, "cubic_forces_at_classical_thermal_displacements_percent_of_harmonic": 16, "four_phonon_percent_of_heat_carrying_phonons_scattering": 19, "tunnelling_percent_of_conductivity": 2}, "structure": {"cell": {"a": 5.998, "b": 9.571, "c": 5.849}, "sites": [["Si", "4a", 0, 0, 0.25], ["Se", "8j", 0.2146, 0.1244, 0]], "relaxed_in": "r²SCAN+rVV10", "starting_structure": "a measured one from the Crystallography Open Database"}, "ground_state": {"method": "r²SCAN+rVV10", "program": "dft", "energy_above_hull_meV_per_atom": 15, "magnetic_order": "none"}, "notes_on_the_results": {"notes": ["The conductivity would be 34% higher without four-phonon scattering, and 7% lower in the relaxation-time approximation.", "Our own correction for the longest sound waves, which phono3py's mesh samples poorly, gives 3% of the conductivity.", "A separate calculation of its harmonic spectrum, by frozen waves, found no imaginary mode at its own wavevectors.", "The remaining notes are on the crystal's structure and ground state.", "The crystal lies 15 meV per atom above another structure of this formula, one built by analogy with a form of SiS₂, in space group P2_1/c, whose strongest bonds, judged by their lengths, form layers."]}, "run_times": {"this_property": ["Drawing of randomly displaced supercells: 1 s on 4 vCPUs (AMD EPYC).", "r²SCAN+rVV10 single point, 90 runs: from 13 s (18 atoms, 32 k-points) to 58 s (24 atoms, 12 k-points) on 16 vCPUs, summing to 34 min.", "r²SCAN+rVV10 single point, 70 runs: from 32 s (18 atoms, 18 k-points) to 71 s (30 atoms, 6 k-points) on 4 vCPUs (AMD EPYC), summing to 52 min.", "r²SCAN DFPT permittivity and Born charges with their ground state (6 atoms, 5×5×5 k-mesh, 6×6×6 k-mesh for the field's response in a reduced basis): 2.1 min on 16 vCPUs (Intel Xeon).", "phono3py and FourPhonon, phonon Boltzmann transport with three-phonon scattering and randomly sampled four-phonon processes, after a fit of force constants to given forces (6 atoms, 2,002 three-phonon q-points): 3.9 min on 16 vCPUs (AMD EPYC).", "Together these used 14 vCPU-hours."]}}